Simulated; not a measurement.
{"formula": "Na3LiHf2Te6", "space_group": "C2/m", "property": "relaxed structure and formation energy", "method": {"name": "r²SCAN+rVV10", "program": "dft"}, "notes": ["A learned potential took the relaxation's first steps, and DFT finished it. No distortion of lower symmetry was looked for, except any that an order of spins or orbitals brings, so the crystal may be unstable against one.", "The values with spin–orbit coupling rest on a further run, with no atom moved. All the others leave it out.", "The hull is built from a list of measured and predicted phases of these elements, in the same method. Most of those were relaxed by a learned potential and then loosely by DFT, which in a few left the potential's cell as it was.", "In our tests the cohesive energies of 22 transition metals missed by 0.4 eV per atom on average, and a compound carries its elements' errors in proportion.", "A label such as Na1 counts that element's sites, in the structure's order.", "The formation energy is relative to bcc Na, bcc Li, hcp Hf and trigonal Te.", "Our list of phases has no other structure of this formula, so none was compared.", "Without spin–orbit coupling, a narrow gap in r²SCAN+rVV10 of a compound of Sb, Te, Hg or Tl can be too wide as well as too narrow.", "With spin–orbit coupling a gap in r²SCAN+rVV10 is usually too narrow, so it needn't be nearer the real one than the gap without."], "structure": {"cell": {"a": 7.3, "b": 12.656, "c": 7.745, "beta": 108.32}, "sites": [["Na", "2a", 0, 0, 0], ["Na", "4g", 0, 0.3387, 0], ["Li", "2d", 0, 0.5, 0.5], ["Hf", "4h", 0, 0.168, 0.5], ["Te", "4i", 0.228, 0, 0.721], ["Te", "8j", 0.2478, 0.327, 0.7232]], "relaxed_in": "r²SCAN+rVV10", "before_relaxation": {"source": "a calculated one from the Alexandria database", "space_group": "C2/m", "cell": {"a": 7.354, "b": 12.751, "c": 7.885, "beta": 108.18}, "sites": [["Na", "2a", 0, 0, 0], ["Na", "4g", 0, 0.3373, 0], ["Li", "2d", 0, 0.5, 0.5], ["Hf", "4h", 0, 0.1678, 0.5], ["Te", "4i", 0.2264, 0, 0.718], ["Te", "8j", 0.2467, 0.3268, 0.7193]]}}, "values": {"formation_energy_eV_per_atom": -1.087, "energy_above_hull_meV_per_atom": 2, "cohesive_energy_eV_per_atom": 3.87, "band_gap_eV": 1.02, "gap_is_direct": false, "least_direct_gap_eV": 1.28, "density_g_per_cm3": 5.86, "volume_Å3_per_atom": 28.3, "magnetic_order": "none", "formation_energy_with_spin_orbit_eV_per_atom": -1.08, "band_gap_with_spin_orbit_eV": 0.72, "least_direct_gap_with_spin_orbit_eV": 1.13, "dimensions_of_bonding": 3, "is_polar": false, "nearest_neighbours_Å": {"Hf–Te": 2.89, "Li–Te": 3.0, "Na–Te": 3.11}, "neighbours": {"Na1": "6 Te (2 at 3.11 and 4 at 3.21 Å) [NaTe₆ octahedron, angles 82 to 98°]", "Na2": "6 Te (2 at 3.15, 2 at 3.18 and 2 at 3.21 Å) [NaTe₆ octahedron, angles 81 to 100°]", "Li": "6 Te (2 at 3.00 and 4 at 3.01 Å) [LiTe₆ octahedron, angles 87 to 93°]", "Hf": "6 Te (2 at 2.89 and 4 at 2.90 Å) [HfTe₆ octahedron]", "Te1": "2 Hf at 2.90 Å, 1 Li at 3.00 Å and 3 Na (1 at 3.11 and 2 at 3.18 Å)", "Te2": "2 Hf at 2.89 and 2.90 Å, 1 Li at 3.01 Å and 3 Na (1 at 3.15 and 2 at 3.21 Å)"}, "lowest_mixture_of_other_formulas": [{"formula": "Na2HfTe3", "space_group": "C2/m", "share_of_atoms": 0.75, "formation_energy_eV_per_atom": -1.092, "structure_is_from": "Alexandria"}, {"formula": "HfTe2", "space_group": "P-3m1", "share_of_atoms": 0.125, "formation_energy_eV_per_atom": -0.981, "structure_is_from": "the Materials Project"}, {"formula": "Li2Te", "space_group": "Fm-3m", "share_of_atoms": 0.125, "formation_energy_eV_per_atom": -1.178, "structure_is_from": "the Materials Project"}], "energy_above_that_mixture_meV_per_atom": 2}, "notes_on_the_results": {"notes": ["Through its 6 Te, each Na shares edges with 6 Na, 2 Li and 4 Hf, and corners with 2 Li and 4 Hf. Through its 6 Te, Li shares edges with 6 Na and 6 Hf, and corners with 6 Na. Through its 6 Te, Hf shares edges with 6 Na, 3 Li and 3 Hf, and corners with 6 Na.", "No moments survive from a start with parallel spins.", "The band gap is indirect, from Γ to the zone-boundary point k = (0, 1, 0). The least direct gap lies at the zone-boundary point k = (0, 1, 0). Here k is in the reciprocal axes of the conventional cell."], "on_the_method": {"known_error": "On compounds with a large volume per atom in our tests, it missed measured formation enthalpies by 0.06 eV per atom and volumes by 1.7% on average. Its competing phases and elements may have used any of our builds. Put on one zero, their energies agreed within 0.13 meV per atom in nine of ten, but about one magnetic run in fifty ended in another state."}}, "run_times": {"relaxation_and_ground_state": ["The learned potential PET-MAD, first guess at the structure, which DFT may not use (12 atoms): 16 s on 4 vCPUs (Intel Xeon).", "r²SCAN+rVV10 single point, 2 runs (12 atoms, 3×3×3 k-mesh): 7 s and 13 s (spin-polarised) on 4 vCPUs (AMD EPYC).", "r²SCAN+rVV10 single point (12 atoms, 5×5×5 k-mesh): 18 s on 16 vCPUs (Intel Xeon).", "r²SCAN+rVV10 relaxation (12 atoms, 3×3×3 k-mesh, 5 steps): 8 s on 16 vCPUs (Intel Xeon).", "r²SCAN+rVV10 single point with band energies (12 atoms, 30 k-points, bands at 77 k-points): 23 s on 16 vCPUs (Intel Xeon).", "r²SCAN+rVV10 single point with band energies (12 atoms, 30 k-points, bands at 10 k-points): 8 s on 4 vCPUs (AMD EPYC).", "r²SCAN+rVV10+SOC single point with band energies, 2 runs (12 atoms, 3×3×3 k-mesh): 8 s (bands at 10 k-points) and 16 s (with a search for the band edges over many further k-points) on 16 vCPUs.", "Together these used 22 vCPU-minutes."]}}